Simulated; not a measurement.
{"formula": "LiEu2(CN2)Br3", "space_group": "Fd-3m", "property": "surface energy and band edges", "of": {"face": "(1 0 0)", "termination": "half a plane of Br, with Br at 0.76 Å beneath it as cut"}, "method": {"name": "r²SCAN on a slab, with HSE06 for the band edges that are marked so", "program": "our DFT code", "known_error": "Magnets with a gap are untested, and on ten faces of other crystals ionisation energies were on average 0.8 eV too low in r²SCAN and 0.4 eV off in HSE06, and up to 1.7 and 1.1 too low."}, "notes": ["The slab was started in the crystal's magnetic order, and no other was tried at the face.", "The band edges are the crystal's own, and leave out the face's states in the gap.", "The moments are sizes, for each element's outermost atoms, however deep those lie. Each is within a sphere whose radius is about 0.4 of its atom's shortest bond, so a change in that bond at the face changes the value by that alone.", "The cut leaves half of one plane on each side, and a face that ends in a whole plane can have very different values.", "The cut breaks 11.4 Eu–Br (3.21 to 3.59 Å), 3.8 Eu–N (2.55 Å) and 3.8 Li–Br (2.77 Å) bonds per nm², for the two new faces together.", "The slab's atoms weren't shaken in DFT, so any distortion that orders the orbitals at the face may have been missed. In our tests with a U on six faces whose ions have a choice of orbitals, shaking lowered two surface energies, by 12 and 23%.", "The slab is bare and stoichiometric. A learned potential (PET-OMat) chose its cut and starting positions, from which r²SCAN relaxed it, with its middle held. A reconstruction may have been missed.", "The remaining notes are on the crystal's structure and ground state.", "r²SCAN can make the volume of a compound of divalent Eu 5% too small.", "r²SCAN puts europium's filled 4f states too high, so the real gap may be much wider than r²SCAN's.", "r²SCAN can choose the wrong magnetic order, or give one to a crystal that really has none."], "structure": {"origin_choice": 2, "cell": {"a": 14.504}, "sites": [["Li", "16c", 0, 0, 0], ["Eu", "32e", 0.2781, 0.2781, 0.2781], ["C", "16d", 0.5, 0.5, 0.5], ["N", "32e", 0.4512, 0.4512, 0.4512], ["Br", "48f", 0.3224, 0.125, 0.125]], "relaxed_in": "r²SCAN", "starting_structure": "a calculated one from the Materials Project", "slab": {"atoms": 108, "thickness_A": 21.8, "surface_cell": {"a": 10.26, "b": 10.26, "gamma": 90.0}}}, "values": {"surface_energy_J_per_m2": 0.42, "ionisation_energy_eV": 3.4, "electron_affinity_eV": 2.14, "ionisation_energy_hse06_eV": 5.09, "electron_affinity_hse06_eV": 1.99, "gap_at_face_eV": 1.08, "empty_surface_states_below_conduction_bottom_eV": 0.17, "tensile_surface_stress_averaged_over_directions_N_per_m": 0.3, "outer_atoms_move_out_from_slab_middle_A": {"Br": -0.19}, "moment_within_spheres_of_topmost_atoms_μB": {"Eu": 6.76}, "their_moment_within_spheres_in_the_crystal_μB": {"Eu": 6.78}}, "ground_state": {"method": "r²SCAN", "program": "our DFT code", "energy_above_hull_meV_per_atom": 0, "magnetic_order": "ferromagnetic"}, "notes_on_the_results": {"notes": ["The band edges in HSE06 rest on its gap for the crystal, of 3.10 eV. With divalent europium this gap depends on the code: VASP's is usually about 0.3 eV narrower than our DFT code's."]}, "run_times": {"this_property": ["The learned potential PET-OMat, first guess at the structure, which DFT may not use (36 atoms): 9 s on 4 vCPUs (AMD EPYC).", "The learned potential PET-OMat, screening and relaxations of candidate slabs, 5 runs: from 7 s (at most 96 atoms) to 15 min (at most 200 atoms, 5 faces) on 16 vCPUs, summing to 33 min.", "Our DFT code, r²SCAN relaxation in a fixed cell, 4 runs (spin-polarised, cell with vacuum): from 1.8 min (72 atoms, 4 k-points, 5 steps) to 5.7 min (108 atoms, 2 k-points, 8 steps) on 16 vCPUs (AMD EPYC), summing to 14 min.", "Our DFT code, r²SCAN relaxation in a fixed cell, 2 runs (12 k-points, spin-polarised, cell with vacuum): 8.2 min (108 atoms, 5 steps) and 24 min (180 atoms, 10 steps) on 32 vCPUs (AMD EPYC).", "Our DFT code, r²SCAN single point, 8 runs (spin-polarised): from 58 s (36 atoms, 48 k-points) to 12 min (180 atoms, 4 k-points, cell with vacuum) on 16 vCPUs (AMD EPYC), summing to 39 min.", "Our DFT code, r²SCAN single point, 2 runs (36 atoms, spin-polarised): 36 s (16 k-points) and 52 s (24 k-points) on 4 vCPUs (AMD EPYC).", "Our DFT code, r²SCAN single point, 4 runs (24 k-points, spin-polarised, cell with vacuum): from 10 min (108 atoms) to 61 min (180 atoms) on 32 vCPUs, summing to 2.6 h.", "Our DFT code, r²SCAN single point with band energies (108 atoms, 4 k-points, bands at 8 k-points, spin-polarised, cell with vacuum): 5.9 min on 16 vCPUs (AMD EPYC).", "Our DFT code, r²SCAN single point with band energies (36 atoms, 2×2×2 k-mesh, bands at 1 k-point, spin-polarised): 22 s on 4 vCPUs (AMD EPYC).", "Our DFT code, r²SCAN single point with band energies (180 atoms, 24 k-points, bands at 14 k-points, spin-polarised, cell with vacuum): 48 min on 32 vCPUs (Intel Xeon).", "Our DFT code, HSE06 single point, 2 runs (spin-polarised): 28 s (36 atoms, 2×2×2 k-mesh) and 7.5 min (72 atoms, 4 k-points, cell with vacuum) on 16 vCPUs (AMD EPYC).", "Our DFT code, r²SCAN single point, with its SCF unconverged (108 atoms, 4 k-points, spin-polarised, cell with vacuum): 60 min on 16 vCPUs (AMD EPYC).", "Our DFT code, r²SCAN single point, unfinished (108 atoms, 4 k-points, spin-polarised, cell with vacuum): 5.0 h on 32 vCPUs (AMD EPYC).", "Together these used 328 vCPU-hours.", "These runs were for 4 cuts of its faces together."]}}